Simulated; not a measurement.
{"formula": "UAl2", "space_group": "Fd-3m", "property": "optical response and colour of a metal", "method": {"name": "r²SCAN", "program": "dft", "known_error": "In our tests on 21 metals, its reflectance near 633 nm missed the measured one by 4 percentage points in the median, but by 19 to 28 in copper, TiN and AuAl₂, and in an earlier test by 38 in VN."}, "notes": ["The spectrum is that of independent particles, without local fields or spin–orbit coupling. The free electrons' damping isn't calculated, but taken as 0.1 eV. The transitions between bands are smeared by 0.1 eV, and their lifetimes, which would smooth peaks and dips, are left out.", "A reflectance is a flat surface's at normal incidence, and the colour is that of its mirror reflection in daylight. They and ε are means over polarisations. The film is free-standing and has that mean ε, and the sunlight is AM1.5G. The sphere is far smaller than the wavelength, and a value for a range is a mean over photon energy. The dip is the lowest clear local minimum from 390 to 750 nm, and its place is only rough.", "These are the figures of the magnetic order that is given, and can change much with that order. The plasma energy and colour can be far off if the moments are false. Correlation, which makes the electrons of a narrow f band heavier, is left out, so the real plasma energies are probably lower. r²SCAN misplaces the f levels of uranium, so the transitions from or to them are unreliable.", "The lowest plasmon is taken as the first energy at which ε₁ rises through zero with an ε₂ under 2, or under 5 if that zero is sharp. The strongest peak of energy loss can lie far higher. Over 8 eV ε₁ often grazes zero, so the plasmon can be many eV wide, and another zero could have counted. Its energy hasn't been tested against measurement.", "The remaining notes are on the crystal's structure and ground state.", "A partly filled 5f shell has several states in r²SCAN, and a calculation can end in one that is up to 0.1 eV per atom above the lowest, with another gap and another ranking of the magnetic orders. In our tests, r²SCAN's volumes for metals with moments on uranium ran from 4% too small to 7% too large.", "DFT can miss strong correlation in the 5f bands of uranium, so the real states at the Fermi level may be quite different.", "r²SCAN can give a metal moments that are too large, or that the real one lacks, and can choose the wrong order."], "caution": "The crystal's structure or ground state is in some doubt; see the notes after the results.", "values": {"unscreened_plasma_energy_of_free_electrons_eV": 3.8, "lowest_plasmon_eV": 14.95, "interband_onset_eV": null, "reflectance_percent": {"450 nm": 58, "550 nm": 58, "633 nm": 60, "650 nm": 61}, "permittivity_at_633_nm": {"ε1": -3.4, "ε2": 25}, "dip_in_reflectance": {"wavelength_nm": 440, "reflectance_percent": 57}, "interband_ε2": {"0.5 eV": 83, "0.75 eV": 68, "1 eV": 53, "1.25 eV": 41, "1.5 eV": 30, "2 eV": 25, "3 eV": 20, "5 eV": 9.1}, "plasmonic_quality_−ε1/ε2_at_633_nm": 0.14, "colour_CIELAB": {"L*": 81, "a*": 0, "b*": 0, "C*": 0}, "sunlight_absorbed_by_an_opaque_piece_percent": 36, "daylight_through_a_10_nm_film_percent": 17, "absorption_of_a_small_sphere_in_water_um2_per_um3": {"400 to 700 nm": 12, "700 to 1350 nm": 4.1}, "mean_interband_ε2_from_800_to_2500_nm": 53}, "structure": {"origin_choice": 2, "cell": {"a": 7.791}, "sites": [["U", "8a", 0.125, 0.125, 0.125], ["Al", "16d", 0.5, 0.5, 0.5]], "relaxed_in": "r²SCAN", "starting_structure": "a calculated one from the Materials Project"}, "ground_state": {"method": "r²SCAN", "program": "dft", "energy_above_hull_meV_per_atom": 0, "magnetic_order": "antiferromagnetic"}, "notes_on_the_results": {"notes": ["With the transitions between bands, the lowest plasmon lies at 14.95 eV, where the mean ε₁ rises through zero and ε₂, with the free electrons' part, is 0.25.", "Up to 8 eV, the mean ε₂ of the transitions between bands has a local peak of 14 at 4.1 eV. It is already over 1 at 0.3 eV, the lowest energy that is looked at, so no onset is given. A clear window, in which it stays under 1 just above the plasmon, is looked for only where the plasmon lies under 5 eV.", "Between 0.5 and 5 eV, a small sphere of it in water absorbs with its most prominent peak at 3.64 eV, where its cross-section for each volume is 39 μm² per μm³ and ε is −3.3 + 10i. By 5 eV that cross-section has risen further, to 58. The sphere's plasmon needs ε₁ near −3.5 and a small ε₂.", "The remaining notes are on the crystal's structure and ground state.", "The ground state's moments on uranium are the spins alone, without the orbital moments that spin–orbit coupling brings. The real moments on uranium, and their order, may be quite different, and in many such metals they vanish.", "Spin–orbit coupling takes the ground state's density of states at the Fermi level from 0.87 to 1.51 per eV per atom. So large a change may come from a sharp peak, and is then unreliable."]}, "run_times": {"this_property": ["r²SCAN single point with independent-particle optics (6 atoms, 9×9×9 k-mesh, 59 empty bands, spin-polarised): 9.5 min on 4 vCPUs (AMD EPYC)."]}}